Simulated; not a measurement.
{"formula": "HfCu5Zn7", "space_group": "Imm2", "property": "optical response and colour of a metal", "method": {"name": "r²SCAN", "program": "dft", "known_error": "In our tests on 21 metals, its reflectance near 633 nm missed the measured one by 4 percentage points in the median, but by 19 to 28 in copper, TiN and AuAl₂, and in an earlier test by 38 in VN."}, "notes": ["The spectrum is that of independent particles, without local fields or spin–orbit coupling. The free electrons' damping isn't calculated, but taken as 0.1 eV. The transitions between bands are smeared by 0.1 eV, and their lifetimes, which would smooth peaks and dips, are left out.", "A reflectance is a flat surface's at normal incidence, and the colour is that of its mirror reflection in daylight. They and ε are means over polarisations. The film is free-standing and has that mean ε, and the sunlight is AM1.5G. The sphere is far smaller than the wavelength, and a value for a range is a mean over photon energy. The dip is the lowest clear local minimum from 390 to 750 nm, and its place is only rough.", "r²SCAN puts the filled d bands of Cu too high, so any transitions from them begin too low, in a true metal by some tenths of an eV.", "The lowest plasmon is taken as the first energy at which ε₁ rises through zero with an ε₂ under 2, or under 5 if that zero is sharp. The strongest peak of energy loss can lie far higher. Over 8 eV ε₁ often grazes zero, so the plasmon can be many eV wide, and another zero could have counted. Its energy hasn't been tested against measurement."], "values": {"unscreened_plasma_energy_of_free_electrons_eV": 4.56, "least_unscreened_plasma_energy_over_polarisations_eV": 4.35, "polarisation_of_plasmon_and_onset": "along a", "lowest_plasmon_eV": 13.45, "interband_onset_eV": null, "reflectance_percent": {"450 nm": 49, "550 nm": 64, "633 nm": 72, "650 nm": 72}, "permittivity_at_633_nm": {"ε1": -15, "ε2": 15}, "dip_in_reflectance": {"wavelength_nm": 400, "reflectance_percent": 46}, "interband_ε2": {"0.5 eV": 170, "0.75 eV": 94, "1 eV": 47, "1.25 eV": 33, "1.5 eV": 24, "2 eV": 14, "3 eV": 11, "5 eV": 7.1}, "plasmonic_quality_−ε1/ε2_at_633_nm": 0.98, "colour_CIELAB": {"L*": 84, "a*": 2, "b*": 14, "C*": 14}, "sunlight_absorbed_by_an_opaque_piece_percent": 29, "daylight_through_a_10_nm_film_percent": 32, "width_of_hyperbolic_range_eV": 0.0, "absorption_of_a_small_sphere_in_water_um2_per_um3": {"400 to 700 nm": 21, "700 to 1350 nm": 3.1}, "mean_interband_ε2_from_800_to_2500_nm": 66}, "structure": {"cell": {"a": 4.853, "b": 8.525, "c": 8.47}, "sites": [["Hf", "2a", 0, 0, 0], ["Cu", "2b", 0, 0.5, 0.2926], ["Cu", "8e", 0.2489, 0.2495, 0.7589], ["Zn", "2a", 0, 0, 0.3493], ["Zn", "2a", 0, 0, 0.6606], ["Zn", "2b", 0, 0.5, 0.7219], ["Zn", "4d", 0, 0.2935, 0.5062], ["Zn", "4d", 0, 0.3469, 0.0122]], "relaxed_in": "r²SCAN", "starting_structure": "a calculated one from the Alexandria database"}, "ground_state": {"method": "r²SCAN", "program": "dft", "energy_above_hull_meV_per_atom": 20, "magnetic_order": "none"}, "notes_on_the_results": {"notes": ["The free electrons' plasma energy is 4.56 eV (4.9 along a, 4.4 along b and 4.4 along c). The plasmon is given for light polarised along a, where the crystal conducts best. With the transitions between bands, the lowest plasmon lies at 13.45 eV, where that polarisation's ε₁ rises through zero and ε₂, with the free electrons' part, is 1.0.", "Up to 8 eV, the mean ε₂ of the transitions between bands has a local peak of 13 at 3.8 eV. For light polarised along a, the ε₂ of the transitions between bands is already over 1 at 0.3 eV, the lowest energy that is looked at, so no onset is given. A clear window, in which it stays under 1 just above the plasmon, is looked for only where the plasmon lies under 5 eV.", "At 633 nm, depending on the polarisation, it reflects 73% along a, 70% along b and 73% along c, a contrast of 3 points.", "The absorption of a small sphere of it in water has no strong, clear peak between 0.5 and 5 eV, but rises to 73 μm² per μm³ by 5 eV. The sphere's plasmon needs ε₁ near −3.5 and a small ε₂.", "From 2.74 eV to 3.41 eV, ε₁ is negative for one polarisation and positive for another. But to count as hyperbolic it has to be larger in size than ε₂ in both, and no such range is 0.05 eV wide. Within that stretch it comes nearest at 3.00 eV, where ε is −3.3 + 8.2i along a, 0.83 + 13i along b and 0.35 + 12i along c."]}, "run_times": {"this_property": ["r²SCAN single point with independent-particle optics (13 atoms, 375 k-points, 165 bands, k·p interpolation between the k-points): 4.9 min on 4 vCPUs (Intel Xeon)."]}}